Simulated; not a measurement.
{"formula": "Ti3Pd3GeSi2", "space_group": "P-62m", "property": "plasma frequency and Fermi velocity", "method": {"name": "r²SCAN", "program": "The DFT code and BoltzTraP2 26.3.1", "known_error": "In our tests on 28 metals, its plasma frequencies missed the measured ones by 13% in the median and were mostly too high, most of all in the magnets Fe and FeSn, at 1.7 and 2.6 times the measured."}, "notes": ["BoltzTraP2 interpolated the bands from 312 irreducible k-points. The sums over the Fermi surface are at 300 K, without spin–orbit coupling. The plasma frequency is Drude's, unscreened. All electrons are taken to have one mean free path λ, which isn't calculated. Correlations that make electrons heavier are left out."], "values": {"plasma_frequency_eV": 1.45, "rms_fermi_velocity_1e5_m_per_s": 1.4, "resistivity_times_mean_free_path_1e-16_ohm_m2": 38.9, "lowest_plasma_frequency_eV": 1.23, "highest_plasma_frequency_eV": 1.81, "resistivity_times_mean_free_path_along_best_axis_1e-16_ohm_m2": 29.5, "resistivity_times_mean_free_path_along_worst_axis_1e-16_ohm_m2": 46.3}, "structure": {"cell": {"a": 6.443, "c": 3.775}, "sites": [["Ti", "3f", 0.4178, 0, 0], ["Pd", "3g", 0.7361, 0, 0.5], ["Ge", "1a", 0, 0, 0], ["Si", "2d", "1/3", "2/3", 0.5]], "relaxed_in": "r²SCAN", "starting_structure": "a calculated one from the Open Quantum Materials Database"}, "ground_state": {"method": "r²SCAN", "program": "dft", "energy_above_hull_meV_per_atom": 43, "magnetic_order": "none"}, "notes_on_the_results": {"notes": ["The plasma frequency is 1.23 eV in the ab plane and 1.81 along c, with a root mean square of 1.45. On their own k-mesh, these sums have 0.62 states per eV and atom at the Fermi level.", "The resistivity times λ is 46.3 × 10⁻¹⁶ Ω m² in the ab plane and 29.5 along c, with a harmonic mean of 38.9."]}, "run_times": {"this_property": ["r²SCAN single point with band energies, 2 runs (9 atoms, 396 k-points): 22 s (bands at 56 k-points) and 27 s (bands at 126 k-points) on 4 vCPUs (AMD EPYC).", "r²SCAN single point with band energies, 3 runs (9 atoms, 396 k-points): from 12 s (bands at 312 k-points) to 20 s (bands at 320 k-points) on 16 vCPUs (AMD EPYC), summing to 49 s.", "BoltzTraP2, band interpolation and Boltzmann transport, 3 runs (9 atoms): from 3 s (7 bands, 312 irreducible k-points) to 5 s (7 bands, 126 irreducible k-points) on 4 vCPUs (AMD EPYC), summing to 12 s.", "Together these used 17 vCPU-minutes."]}}